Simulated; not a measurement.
{"formula": "Sr2CaMoO6", "space_group": "Fm-3m", "property": "phonon spectrum", "method": {"name": "harmonic phonons by finite displacements in r²SCAN", "program": "Our DFT code for the forces and phonopy 4.13 for the interpolation, with our own scripts for the force constants and sums", "known_error": "In our tests of r²SCAN, 11 of 136 crystals with a measured structure had an imaginary mode, and in 7 crystals whose lowest mode was at 20i to 73i cm⁻¹, VASP's lay within 9 cm⁻¹ of it."}, "notes": ["The force constants are from frozen waves at 6 distinct wavevectors, on a superlattice that is at least 16 Å across.", "The LO–TO splitting is from Born charges and ε∞ found by perturbation theory in our DFT code with r²SCAN.", "The zone's boundary is listed only where a wave doubles the cell.", "The dispersion's lines are in the reciprocal axes of the conventional cell, and run from Γ up to the wave that doubles the primitive cell. A point with * is interpolated, which is least sure for the lowest branches, and can make a real mode imaginary. At ζ = 0 the longitudinal modes have their shift for that direction.", "A negative frequency is an imaginary one.", "The remaining notes are on the crystal's structure and ground state.", "A real form can lie above another if it is made at high pressure or temperature. DFT can also misrank two forms, as r²SCAN puts rutile above anatase, and hcp Co above bcc.", "The gap in r²SCAN is typically 20 to 30% too narrow, by our tests."], "caution": "Some of these results are doubtful; see the notes after them.", "structure": {"cell": {"a": 8.247}, "sites": [["Sr", "8c", 0.25, 0.25, 0.25], ["Ca", "4a", 0, 0, 0], ["Mo", "4b", 0.5, 0.5, 0.5], ["O", "24e", 0.2689, 0, 0]], "relaxed_in": "r²SCAN", "starting_structure": "a calculated one from the Materials Project"}, "values": {"has_imaginary_modes": true, "most_imaginary_frequency_cm-1": -184, "most_imaginary_at": "Γ", "highest_frequency_cm-1": 858, "optical_frequencies_at_gamma_cm-1": [-184, -184, -184, -54, -54, -54, 57, 57, 57, 73, 73, 73, 238, 238, 238, 353, 353, 353, 400, 400, 400, 602, 602, 630, 630, 630, 858], "frequencies_at_zone_boundary_cm-1": {"X": [-174, -61, -61, -29, -29, 50, 51, 51, 118, 118, 127, 136, 136, 138, 140, 250, 250, 267, 352, 352, 386, 386, 419, 431, 611, 626, 626, 643, 752, 846], "L": [-131, -115, -115, -94, -44, -44, 42, 58, 58, 58, 58, 99, 180, 190, 190, 301, 301, 305, 311, 311, 374, 374, 391, 421, 609, 609, 629, 629, 805, 853]}, "dispersion_cm-1": {"(ζ, 0, 0)": {"ζ = 0": [-184, -184, -184, -54, -54, 0, 0, 0, 57, 57, 57, 73, 73, 73, 128, 238, 238, 346, 353, 353, 379, 400, 400, 400, 602, 602, 630, 630, 793, 858], "ζ = 1/2": [-179, -131, -131, -51, -51, 37, 37, 56, 56, 63, 108, 109, 128, 128, 169, 247, 247, 292, 353, 353, 392, 392, 399, 410, 606, 618, 628, 628, 781, 853], "ζ = 1": [-174, -61, -61, -29, -29, 50, 51, 51, 118, 118, 127, 136, 136, 138, 140, 250, 250, 267, 352, 352, 386, 386, 419, 431, 611, 626, 626, 643, 752, 846]}, "(ζ, ζ, 0)": {"ζ = 0": [-184, -184, -184, -54, -54, 0, 0, 0, 57, 57, 57, 73, 73, 73, 128, 238, 238, 346, 353, 353, 379, 400, 400, 400, 602, 602, 630, 630, 793, 858], "ζ = 1/2": [-138, -121, -115, -50, -46, -17, 37, 44, 58, 74, 102, 129, 152, 162, 191, 254, 290, 306, 318, 354, 363, 377, 409, 419, 609, 617, 630, 631, 791, 851], "ζ = 1": [-174, -61, -61, -29, -29, 50, 51, 51, 118, 118, 127, 136, 136, 138, 140, 250, 250, 267, 352, 352, 386, 386, 419, 431, 611, 626, 626, 643, 752, 846]}, "(ζ, ζ, ζ)": {"ζ = 0": [-184, -184, -184, -54, -54, 0, 0, 0, 57, 57, 57, 73, 73, 73, 128, 238, 238, 346, 353, 353, 379, 400, 400, 400, 602, 602, 630, 630, 793, 858], "ζ = 1/4*": [-166, -156, -156, -41, -41, -23, 50, 56, 56, 57, 57, 96, 138, 140, 140, 263, 263, 328, 335, 335, 386, 391, 391, 411, 609, 609, 627, 627, 796, 856], "ζ = 1/2": [-131, -115, -115, -94, -44, -44, 42, 58, 58, 58, 58, 99, 180, 190, 190, 301, 301, 305, 311, 311, 374, 374, 391, 421, 609, 609, 629, 629, 805, 853]}}, "density_of_states": {"bin_width_cm-1": 50, "percent_of_modes": [6, 10, 8, 7, 1, 8, 6, 10, 6, 0, 0, 0, 13, 0, 0, 3, 2, 2], "percent_imaginary": 18.0}, "mean_frequency_cm-1": null, "zero_point_energy_meV_per_atom": null, "vibrational_entropy_J_per_K_mol_atoms": null, "isochoric_heat_capacity_J_per_K_mol_atoms": null}, "ground_state": {"method": "r²SCAN", "program": "our DFT code", "energy_above_hull_meV_per_atom": 68, "magnetic_order": "none"}, "notes_on_the_results": {"notes": ["There are imaginary modes at 6 of the 6 wavevectors that were calculated. The lowest calculated mode is 184i cm⁻¹ at Γ. It has 100% of its kinetic energy on O. O moves furthest. So the crystal would distort at 0 K, unless zero-point motion prevents it. Heat can make such a structure stable, which harmonic phonons can't show.", "The optical frequencies at Γ are without the shift of the longitudinal modes, which takes none above the highest.", "The sums over the modes don't count as values, since they need every mode to be real. With every imaginary mode, which is 18.0% of all, taken as a real one of the same size, the sums over the zone give a mean frequency of 288 cm⁻¹, a zero-point energy of 53.5 meV per atom, and at 298 K an entropy of 29.9 and a heat capacity of 20.3 J/(K·mol of atoms). The lowest gap in the spectrum runs from 192 to 238 cm⁻¹.", "The remaining notes are on the crystal's structure and ground state.", "The crystal lies 68 meV per atom above another structure of this formula, a measured one (COD 1536764) in space group P2_1/c."]}, "run_times": {"this_property": ["Our DFT code, r²SCAN single point (10 atoms, 256 k-points): 11 s on 4 vCPUs (AMD EPYC).", "Our DFT code, r²SCAN single point, 24 runs: from 9 s (10 atoms, 256 k-points) to 43 s (40 atoms, 64 k-points) on 16 vCPUs (AMD EPYC), summing to 10 min.", "Our DFT code, r²SCAN DFPT permittivity and Born charges with their ground state (10 atoms, 5×5×5 k-mesh, further k-points of its own for the field's response): 15 s on 4 vCPUs (AMD EPYC).", "phonopy, phonon spectrum and thermal properties from given force constants (10 atoms): 3 s on 4 vCPUs (AMD EPYC).", "phonopy, phonon density of states from given force constants (10 atoms): 3 s on 4 vCPUs (AMD EPYC).", "phonopy, phonon dispersion from given force constants (10 atoms): 2 s on 4 vCPUs (AMD EPYC).", "Together these used 2.8 vCPU-hours."]}}